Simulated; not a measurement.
{"formula": "CrOF", "space_group": "P2_1/c", "property": "magnetic ground state among collinear orders", "method": {"name": "r²SCAN+U (U = 1 eV on Cr)", "program": "dft", "known_error": "On oxides and halides with a U in our tests, it told rightly whether a magnet has a net moment or is an antiferromagnet in 158 of 184, missed measured ordered moments by 0.3 μB on average, and gave an order to 10 of 11 that really have none. Its competing phases and elements may have used any of our builds. Put on one zero, their energies agreed within 0.13 meV per atom in nine of ten, but about one magnetic run in fifty ended in another state."}, "notes": ["The moments are spins alone, and a site's is that within a sphere whose radius is about 0.4 of its atom's shortest bond.", "In our tests on oxides, the gap in r²SCAN with a U missed measured ones by 0.5 eV on average, and was about as often too wide as too narrow."], "caution": "Some of these results are doubtful; see the notes after them.", "values": {"magnetic_order": "antiferromagnetic", "kind_of_order_is_decided_in_this_method": true, "net_moment_μB_per_formula_unit": 0.0, "site_moments_μB": {"Cr": [2.34, -2.34]}, "list_of_orders": [{"order": "the ground state's order (spins opposed in all of the Cr–Cr pairs at 2.86 Å, all at 3.17 Å, none at 3.38 Å, all at 3.46 Å and none at 3.75 Å)", "energy_meV_per_magnetic_atom": -12.1}, {"order": "spins opposed in all of the Cr–Cr pairs at 2.86 Å, none at 3.17 Å, none at 3.38 Å, all at 3.46 Å and all at 3.75 Å", "energy_meV_per_magnetic_atom": -11.4}, {"order": "spins opposed in all of the Cr–Cr pairs at 2.86 Å, all at 3.17 Å, half at 3.38 Å, half at 3.46 Å and half at 3.75 Å", "energy_meV_per_magnetic_atom": -6.7}, {"order": "spins opposed in all of the Cr–Cr pairs at 2.86 Å, none at 3.17 Å, half at 3.38 Å, half at 3.46 Å and half at 3.75 Å", "energy_meV_per_magnetic_atom": -6.6}, {"order": "parallel spins", "energy_meV_per_magnetic_atom": 0}]}, "structure": {"cell": {"a": 5.02, "b": 4.498, "c": 5.529, "beta": 91.33}, "sites": [["Cr", "4e", 0.2259, 0.0157, 0.3535], ["O", "4e", 0.0826, 0.2238, 0.6172], ["F", "4e", 0.4199, 0.7439, 0.1125]], "relaxed_in": "r²SCAN+U (U = 1 eV on Cr)", "starting_structure": "a calculated one from the Materials Project"}, "ground_state": {"method": "r²SCAN+U", "program": "dft", "energy_above_hull_meV_per_atom": 69}, "notes_on_the_results": {"notes": ["By their coarse meshes of k-points, the list's energies can be several meV off.", "Another structure of this formula, one from the Materials Project in space group Pmmn, lies 34 meV per atom below the crystal.", "Spins are opposed in all of the Cr–Cr pairs at 2.82 Å and in all at 3.16 Å. The spins form alternating (110) layers, 1.6 to 1.8 Å apart.", "This is the lowest state found from 14 collinear starts. The list's distances and energies, per Cr, are from rougher runs with fewer k-points, on the structure relaxed from parallel spins. With the two compared states relaxed and with the full k-points, this state lies 16.9 meV per Cr below parallel spins. The list leaves out further states, from −4.4 up."]}}